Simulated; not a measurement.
{"formula": "Ba2AuP2", "space_group": "C2/m", "property": "electric field gradients and quadrupole couplings", "method": {"name": "r²SCAN+rVV10", "program": "dft", "known_error": "These runs use's own PAW data, which differ from the ground state's."}, "notes": ["The gradients are for atoms at rest. Vzz is the tensor's principal value of largest size. A coupling is the size of eQVzz/h, for the isotope's tabulated quadrupole moment Q (Stone, IAEA, INDC(NDS)-0833, 2021). A site's number counts its element's sites in the structure's order.", "Spin–orbit coupling is left out, which can move the gradients at and beside Au. In our tests it moved some heavy elements' by next to nothing, and Bi's in Bi₂Se₃ by over half.", "The remaining notes are on the crystal's structure and ground state.", "The ground state's two gaps alone don't show whether spin–orbit coupling has inverted the bands."], "caution": "Some of these results are doubtful; see the notes after them.", "structure": {"cell": {"a": 11.718, "b": 4.401, "c": 11.198, "beta": 108.88}, "sites": [["Ba", "4i", 0.0859, 0, 0.4053], ["Ba", "4i", 0.2973, 0, 0.8526], ["Au", "4i", 0.4298, 0, 0.1751], ["P", "4i", 0.0408, 0, 0.921], ["P", "4i", 0.3466, 0, 0.3554]], "relaxed_in": "r²SCAN+rVV10", "starting_structure": "a calculated one from the Alexandria database"}, "values": {"sites": {"Ba1": {"Vzz_1e21_V_per_m2": -9.23, "asymmetry": 0.48, "isotope": "137Ba", "quadrupole_coupling_size_MHz": 52.6, "highest_NQR_line_MHz": 27.3}, "Ba2": {"Vzz_1e21_V_per_m2": 6.83, "asymmetry": 0.76, "isotope": "137Ba", "quadrupole_coupling_size_MHz": 39.0, "highest_NQR_line_MHz": 21.3}, "Au": {"Vzz_1e21_V_per_m2": 51.9, "asymmetry": 0.2, "Vzz_axis": "at 89° to its shortest bond (to P)", "isotope": "197Au", "quadrupole_coupling_size_MHz": 687, "highest_NQR_line_MHz": 346}, "P1": {"Vzz_1e21_V_per_m2": -9.01, "asymmetry": 0.83}, "P2": {"Vzz_1e21_V_per_m2": 6.62, "asymmetry": 0.19}}}, "ground_state": {"method": "r²SCAN+rVV10", "program": "dft", "energy_above_hull_meV_per_atom": 51, "magnetic_order": "none"}, "notes_on_the_results": {"notes": ["By Löwdin's projections in the DFT code, Au's d orbitals hold 9.61 electrons, and dxy + dx²−y² − (dxz + dyz)/2 − dz² is −0.03, with z along the axis of Vzz. These counts move charge from anions to cations, so they compare only between sites with like neighbours, and to about 0.03 electron. A positive imbalance makes Vzz more positive, but uneven p orbitals, which aren't counted, often outweigh it.", "The gradient at Au is less sure than the known error says. Those of linear gold(I) were 11 to 38% too small, and those of square-planar gold(III) up to 1.9 mm/s off, most of all where the measured one is near zero.", "At Ba1, Ba2, P1 and P2, a coarser mesh of k-points may change the gradient by up to a quarter, or by 0.04 × 10²¹ V/m² where it is small.", "Where the asymmetry is near 1, Vzz's sign and axis say little.", "The remaining notes are on the crystal's structure and ground state.", "The ground state's bands, in r²SCAN+rVV10, touch or overlap only slightly, and that functional can close a real gap."]}, "run_times": {"this_property": ["r²SCAN+rVV10 single point with electric field gradients (10 atoms, 1,440 k-points): 58 s on 16 vCPUs (Intel Xeon).", "r²SCAN+rVV10 single point with electric field gradients on a coarser k-mesh as a check (10 atoms, 675 k-points): 83 s on 4 vCPUs (Intel Xeon).", "r²SCAN+rVV10 single point (10 atoms, 400 k-points): 25 s on 16 vCPUs (Intel Xeon).", "Together these used 28 vCPU-minutes."]}}